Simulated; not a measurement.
{"material": "amorphous SiO₂/largely crystalline HfO₂ with an oxide layer of Lu", "family": "dipole layers between amorphous silica and largely crystalline hafnia", "design": {"dopant": "Lu", "codopant": null, "share": 50}, "added_cations_1e14_per_cm2": {"Lu": 7.26}, "method": "Learned potentials made this structure. NEP89 quenched the two films, and PET-MAD relaxed them, and then, with every mass set to 25 u, melted the middle of the stack at 5000 K, held it at 3200 K for 4.5 ps, cooled it to 1400 K in 9 ps and then to 100 K, and relaxed it. r²SCAN at 500 eV (PAW, Γ point, dipole correction) then relaxed it for up to 12 steps, towards 0.12 eV/Å. Atoms tagged 0 stayed where the potentials put them, and those tagged 2 moved as one body. The undoped stacks' and crystalline oxides' values were calculated beforehand in the DFT code, with the same PAW files. A threshold shift is the vacuum step of a blank, which is the same stack with a layer of HfO₂, less this stack's.", "check_against_measurements": "This method missed its check: for six elements, differences between mean shifts were 0.32 V off, where 0.25 was allowed and predicting no change gives 0.44. That supports a large change's direction, and not its size. The other quantities are unchecked. No measured shift was compared for Lu.", "limits": "There is no silicon channel, gate metal or fixed charge, and the layer was put at the interface by hand. The potentials have no explicit long-range electrostatics. PET-MAD's energies favour large dipoles more than r²SCAN's do, so it probably exaggerates differences between layers. The slab's free faces can set its gap. The melt's height is fixed by an assumed volume for each oxide, which the added thickness mostly repeats.", "note": "This is one small glass. Its step scatters from glass to glass by 0.6 to 1.2 V, depending on the layer, so only the mean of many is a prediction. A state's shares are as the DFT code divides it among the atoms, and another division would give other shares.", "zero_of_the_shifts": "The blank only adds HfO₂ to HfO₂, which should shift nothing, yet its vacuum step lies 0.26 ± 0.05 V from that of the stack with no layer, for an unknown cause. So the zero of these shifts is unsure by about that much, and those from the blank were mostly more negative than the measured ones. This layer's mean shift is negative from the blank and positive from the stack with no layer, so the calculation doesn't show which way it moves a threshold.", "threshold_shift_of_all_cells_V": {"mean": -0.252, "standard_error": 0.076, "cells": 128, "mean_from_the_stack_with_no_layer": 0.013}, "r2SCAN": {"vacuum_step_hafnia_less_silica_eV": -1.609, "slab_gap_eV": 4.32, "highest_filled_state_shares": {"O": 0.9, "Si": 0.03, "Hf": 0.01, "Lu": 0.06}, "lowest_empty_state_shares": {"O": 0.41, "Si": 0.0, "Hf": 0.57, "Lu": 0.02}, "threshold_shift_V": 0.109, "largest_force_left_eV_per_angstrom": 0.575, "dopants": {"Lu": {"effective_coordination_number": 5.03, "oxygen_bond_angstrom": 2.212, "share_of_its_oxygens_on_Si": 0.46, "share_of_its_oxygens_on_Hf": 0.5}}, "Si_O_Si_bridges": 42, "oxygens_on_one_Si": 12, "O_O_bonds": 0}, "structure_from_the_learned_potentials": {"cell_angstrom": [10.5, 10.5, 29.0], "elements": "O Si O O O O Si O O O Si O O O Si O O Si O Si O Si O O O Si O Si Si O Si Si O O O O Si O O O O O Si O O O O O Si Si Si Si O O O O O O O O Si O O Si Si Si O O Si O Si O O Hf O Hf Hf Hf Hf O Hf O Hf Hf O O Hf O Hf O Hf O Hf O O Hf O O O Hf O Hf O O O O O O O O O O Hf O O O O O O O O O O O Hf Hf Hf O Hf O O Hf O O O O Hf O Hf O Hf O O O Lu O O O O Lu Lu O O O O O Lu Lu Lu Lu Lu O O O", "tags": "01010000100110100100010101110100001000111101111011010101101111101001001111221122122112121211222211111221222112212122211112221221111212111222212111111111111111111111", "positions_angstrom": [[2.121, 7.28, 5.208], [6.505, 8.41, 9.937], [10.264, 1.556, 7.943], [1.399, 2.63, 12.68], [2.691, 8.242, 7.697], [8.355, 8.876, 6.762], [4.831, 10.38, 6.091], [0.05, 10.174, 5.982], [6.394, 2.156, 12.76], [6.27, 8.581, 8.33], [0.687, 0.964, 6.719], [2.966, 8.99, 11.119], [9.559, 3.476, 11.622], [10.127, 7.461, 5.579], [2.307, 7.51, 11.256], [0.096, 8.623, 7.994], [5.405, 4.219, 6.357], [6.038, 5.398, 10.034], [1.073, 3.748, 7.547], [0.381, 2.865, 8.702], [3.674, 9.359, 5.513], [9.067, 4.619, 10.483], [3.021, 3.514, 5.684], [8.802, 3.064, 15.529], [0.8, 4.905, 5.224], [5.073, 1.399, 13.2], [1.115, 1.299, 16.661], [2.53, 3.286, 13.574], [0.868, 6.426, 5.791], [7.485, 4.666, 10.075], [1.425, 3.586, 5.972], [3.498, 0.993, 8.314], [4.831, 1.484, 5.617], [4.603, 10.494, 7.684], [8.04, 8.479, 10.484], [6.742, 6.724, 6.6], [9.913, 8.779, 6.532], [4.023, 2.496, 7.916], [3.452, 0.705, 9.865], [10.198, 0.845, 12.119], [0.954, 2.322, 10.133], [9.437, 6.158, 10.935], [6.857, 8.356, 6.844], [5.207, 4.638, 11.218], [3.453, 6.39, 10.958], [9.791, 4.015, 9.168], [6.097, 6.947, 10.488], [1.055, 6.288, 7.41], [4.19, 5.542, 12.109], [7.501, 3.825, 16.195], [1.317, 7.613, 8.3], [10.134, 10.006, 13.117], [0.813, 2.128, 5.569], [1.874, 7.242, 12.768], [2.126, 0.716, 7.462], [4.152, 0.507, 12.248], [3.067, 4.653, 12.922], [6.137, 9.443, 5.848], [8.808, 10.247, 14.076], [1.364, 7.388, 9.904], [4.058, 10.124, 10.918], [7.984, 7.068, 12.868], [4.843, 6.363, 13.347], [5.452, 5.758, 6.971], [8.858, 7.576, 11.619], [3.242, 7.932, 6.179], [4.287, 6.706, 6.364], [5.53, 9.537, 10.58], [4.372, 2.923, 6.373], [5.309, 5.519, 8.577], [0.228, 2.301, 11.612], [0.788, 9.866, 14.26], [7.881, 2.243, 19.999], [7.963, 5.941, 18.174], [2.493, 3.492, 21.771], [4.243, 4.907, 22.257], [4.186, 5.747, 18.113], [9.517, 3.442, 19.647], [4.243, 10.154, 22.271], [5.997, 6.019, 21.977], [5.947, 8.253, 19.675], [9.492, 3.489, 21.775], [0.743, 4.904, 22.257], [2.506, 8.396, 19.636], [4.817, 3.757, 17.986], [2.493, 0.767, 21.975], [9.509, 8.563, 19.598], [4.242, 8.78, 23.742], [0.828, 0.774, 18.613], [7.739, 3.531, 23.73], [4.233, 0.455, 18.453], [6.025, 6.541, 18.181], [9.494, 2.238, 23.359], [2.492, 8.74, 21.787], [4.239, 3.535, 23.728], [0.744, 10.152, 22.271], [5.61, 9.372, 18.05], [7.838, 7.385, 19.708], [5.894, 1.51, 18.806], [0.782, 6.212, 17.77], [4.042, 0.813, 16.466], [7.745, 4.904, 22.26], [0.742, 6.338, 23.788], [7.755, 9.922, 20.005], [4.244, 1.096, 23.787], [5.99, 3.494, 21.773], [5.99, 8.742, 21.787], [7.555, 0.324, 16.514], [7.76, 4.799, 20.026], [0.744, 1.094, 23.789], [0.746, 3.533, 23.728], [7.402, 3.763, 17.828], [2.493, 7.485, 23.366], [4.191, 4.537, 20.115], [7.748, 6.338, 23.791], [9.493, 0.761, 21.98], [5.995, 0.767, 21.977], [0.705, 4.741, 20.174], [9.785, 4.73, 17.937], [0.675, 7.421, 19.546], [0.746, 9.886, 20.153], [9.494, 6.017, 21.973], [9.491, 8.738, 21.786], [4.243, 6.34, 23.786], [6.153, 3.404, 19.555], [7.742, 10.152, 22.273], [5.993, 2.242, 23.358], [4.231, 7.259, 19.863], [2.316, 3.551, 19.704], [9.587, 2.005, 18.11], [9.612, 9.957, 18.078], [2.494, 2.243, 23.356], [4.169, 9.824, 20.158], [2.492, 6.019, 21.972], [1.994, 4.394, 17.852], [2.809, 1.755, 18.947], [7.886, 0.815, 18.517], [7.743, 1.093, 23.792], [9.495, 7.485, 23.366], [0.743, 8.78, 23.742], [5.995, 7.488, 23.368], [3.639, 8.579, 15.359], [7.738, 8.779, 23.744], [2.354, 9.767, 18.049], [6.724, 6.549, 14.342], [3.883, 2.381, 13.892], [0.667, 2.252, 19.98], [7.617, 5.44, 16.009], [6.238, 3.12, 15.487], [2.766, 6.739, 14.668], [2.274, 10.168, 15.772], [7.097, 8.196, 15.53], [2.009, 3.552, 15.077], [2.63, 7.046, 18.026], [9.356, 7.377, 17.642], [5.68, 0.41, 14.343], [7.565, 1.488, 14.422], [4.137, 3.26, 16.079], [5.488, 9.521, 15.886], [8.872, 9.185, 16.023], [0.293, 3.219, 16.415], [9.952, 8.674, 12.181], [4.094, 5.47, 16.099], [1.004, 6.482, 15.883]]}, "structure_after_r2SCAN": {"cell_angstrom": [10.5, 10.5, 29.0], "elements": "O Si O O O O Si O O O Si O O O Si O O Si O Si O Si O O O Si O Si Si O Si Si O O O O Si O O O O O Si O O O O O Si Si Si Si O O O O O O O O Si O O Si Si Si O O Si O Si O O Hf O Hf Hf Hf Hf O Hf O Hf Hf O O Hf O Hf O Hf O Hf O O Hf O O O Hf O Hf O O O O O O O O O O Hf O O O O O O O O O O O Hf Hf Hf O Hf O O Hf O O O O Hf O Hf O Hf O O O Lu O O O O Lu Lu O O O O O Lu Lu Lu Lu Lu O O O", "tags": "01010000100110100100010101110100001000111101111011010101101111101001001111221122122112121211222211111221222112212122211112221221111212111222212111111111111111111111", "positions_angstrom": [[2.121, 7.28, 5.208], [6.441, 8.395, 9.932], [10.264, 1.556, 7.943], [1.238, 2.476, 12.8], [2.691, 8.242, 7.697], [8.355, 8.876, 6.762], [4.831, 10.38, 6.091], [0.05, 10.174, 5.982], [6.381, 2.307, 12.3], [6.27, 8.581, 8.33], [0.687, 0.964, 6.719], [2.72, 9.166, 11.163], [9.504, 3.403, 11.624], [10.127, 7.461, 5.579], [2.228, 7.619, 11.19], [0.096, 8.623, 7.994], [5.405, 4.219, 6.357], [6.051, 5.357, 10.003], [1.073, 3.748, 7.547], [0.381, 2.865, 8.702], [3.674, 9.359, 5.513], [9.017, 4.571, 10.489], [3.021, 3.514, 5.684], [8.784, 3.53, 15.206], [0.8, 4.905, 5.224], [5.049, 1.686, 12.896], [1.003, 1.926, 16.265], [2.454, 3.5, 13.137], [0.868, 6.426, 5.791], [7.448, 4.546, 10.056], [1.425, 3.586, 5.972], [3.498, 0.993, 8.314], [4.831, 1.484, 5.617], [4.603, 10.494, 7.684], [7.962, 8.545, 10.497], [6.742, 6.724, 6.6], [9.913, 8.779, 6.532], [4.023, 2.496, 7.916], [3.448, 0.753, 9.865], [10.189, 0.735, 11.898], [0.987, 2.35, 10.134], [9.296, 6.12, 10.975], [6.857, 8.356, 6.844], [5.095, 4.664, 11.093], [3.524, 6.716, 10.791], [9.791, 4.005, 9.186], [6.19, 6.891, 10.452], [1.055, 6.288, 7.41], [3.942, 5.549, 11.81], [7.491, 4.26, 15.875], [1.317, 7.613, 8.3], [9.862, 10.03, 12.98], [0.813, 2.128, 5.569], [1.764, 7.226, 12.657], [2.126, 0.716, 7.462], [4.126, 0.543, 12.242], [2.648, 4.547, 11.956], [6.137, 9.443, 5.848], [8.46, 10.485, 13.691], [1.272, 7.4, 9.891], [3.95, 10.143, 10.927], [7.679, 7.064, 12.799], [4.398, 6.126, 13.262], [5.452, 5.758, 6.971], [8.668, 7.536, 11.621], [3.242, 7.932, 6.179], [4.287, 6.706, 6.364], [5.351, 9.405, 10.597], [4.372, 2.923, 6.373], [5.309, 5.519, 8.577], [0.191, 2.242, 11.562], [0.276, 9.904, 14.358], [7.66, 2.687, 19.674], [7.786, 6.404, 17.874], [2.278, 4.015, 21.39], [4.029, 5.429, 21.876], [4.012, 6.203, 17.882], [9.291, 3.856, 19.28], [4.028, 10.676, 21.889], [5.783, 6.541, 21.595], [5.762, 8.731, 19.319], [9.277, 4.011, 21.394], [0.528, 5.426, 21.876], [2.311, 8.909, 19.27], [4.636, 4.181, 17.646], [2.278, 1.289, 21.593], [9.329, 9.068, 19.247], [4.027, 9.302, 23.361], [0.612, 1.298, 18.188], [7.524, 4.053, 23.348], [4.048, 0.932, 18.056], [5.843, 6.992, 17.908], [9.279, 2.76, 22.978], [2.278, 9.263, 21.406], [4.025, 4.057, 23.346], [0.53, 10.674, 21.889], [5.385, 9.81, 17.676], [7.661, 7.877, 19.37], [5.7, 1.944, 18.445], [0.569, 6.557, 17.688], [3.841, 1.289, 16.09], [7.53, 5.427, 21.879], [0.528, 6.861, 23.406], [7.552, 10.394, 19.629], [4.029, 1.618, 23.406], [5.776, 4.016, 21.392], [5.776, 9.264, 21.406], [7.425, 0.75, 16.157], [7.542, 5.26, 19.661], [0.529, 1.616, 23.408], [0.531, 4.055, 23.346], [7.24, 4.093, 17.479], [2.279, 8.008, 22.985], [3.979, 5.031, 19.751], [7.534, 6.86, 23.409], [9.278, 1.284, 21.598], [5.781, 1.289, 21.595], [0.536, 5.266, 19.742], [9.547, 5.145, 17.642], [0.508, 7.923, 19.313], [0.545, 10.42, 19.767], [9.28, 6.539, 21.591], [9.277, 9.26, 21.404], [4.028, 6.862, 23.405], [5.972, 3.828, 19.198], [7.527, 10.674, 21.891], [5.779, 2.764, 22.976], [4.021, 7.755, 19.517], [2.136, 3.955, 19.35], [9.374, 2.412, 17.799], [9.439, 10.392, 17.693], [2.279, 2.765, 22.975], [3.949, 10.317, 19.775], [2.277, 6.541, 21.59], [1.846, 4.776, 17.532], [2.616, 2.162, 18.642], [7.7, 1.274, 18.124], [7.529, 1.615, 23.411], [9.28, 8.007, 22.985], [0.529, 9.302, 23.361], [5.78, 8.01, 22.987], [3.382, 8.99, 15.009], [7.524, 9.301, 23.362], [2.125, 10.223, 17.63], [6.296, 6.742, 14.25], [3.903, 2.777, 13.456], [0.47, 2.736, 19.624], [7.548, 5.889, 15.79], [6.234, 3.713, 15.005], [2.544, 6.979, 14.603], [2.036, 10.628, 15.461], [6.819, 8.523, 15.248], [2.165, 4.171, 14.593], [2.411, 7.474, 17.672], [9.248, 7.791, 17.366], [5.647, 0.959, 14.211], [7.552, 1.91, 14.074], [4.166, 3.747, 15.646], [5.271, 9.907, 15.533], [8.668, 9.522, 15.694], [0.366, 3.996, 15.908], [9.786, 8.582, 12.241], [4.114, 5.98, 15.864], [0.754, 6.318, 15.724]]}, "run_times": ["melt and quench of 2 cells with the learned potential PET-MAD, 64 runs (164 atoms): 2,737 to 4,659 s each on 4 vCPUs (AMD EPYC, Intel Xeon).", "r²SCAN relaxation, 128 runs (164 atoms): 130 to 1,307 s each on 16 vCPUs (AMD EPYC, Intel Xeon).", "HSE06 single point, 4 runs (164 atoms): 473 to 563 s each on 16 vCPUs (AMD EPYC)."]}